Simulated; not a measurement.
{"formula": "Cs2NpO2Br4", "space_group": "C2/m", "property": "electric field gradients and quadrupole couplings", "method": {"name": "r²SCAN+U (U = 1 eV on Np)", "program": "dft", "known_error": "In our tests on 74 crystals, none a known magnet or with a U, 83 quadrupole couplings lay typically 10% from the measured ones, but small ones can be far off, and in four salts with nearly degenerate d orbitals Fe's Mössbauer splittings were mostly 1.6 to 3 times too large."}, "notes": ["The gradients are for atoms at rest. Vzz is the tensor's principal value of largest size. A coupling is the size of eQVzz/h, for the isotope's tabulated quadrupole moment Q (Stone, IAEA, INDC(NDS)-0833, 2021).", "Spin–orbit coupling is left out, which can move the gradients at and beside Np. In our tests it moved some heavy elements' by next to nothing, and Bi's in Bi₂Se₃ by over half.", "The gradients are those of the magnetic state, whose order, uneven filling of the orbitals or slight distortion can give a site a gradient or an asymmetry that the structure's symmetry forbids. Where it makes a site's atoms differ, the largest is given. An NQR line leaves out the hyperfine field of that order, which would split it.", "The remaining notes are on the crystal's structure and ground state.", "The ground state's moments on neptunium are the spins alone, without the orbital moments that spin–orbit coupling brings. The real moments on neptunium, and their order, may be quite different, or they may vanish.", "With spin–orbit coupling a gap in r²SCAN+U is usually too narrow, so it needn't be nearer the real one than the gap without.", "r²SCAN+U can choose the wrong magnetic order, or give one to a crystal that really has none."], "caution": "Some of these results are doubtful; see the notes after them.", "values": {"sites": {"Cs": {"Vzz_1e21_V_per_m2": -2.71, "asymmetry": 0.91, "isotope": "133Cs", "quadrupole_coupling_size_MHz": 0.225, "highest_NQR_line_MHz": 0.044}, "Np": {"Vzz_1e21_V_per_m2": null}, "O": {"Vzz_1e21_V_per_m2": 2.03, "asymmetry": 0.15, "isotope": "17O", "quadrupole_coupling_size_MHz": 1.26, "highest_NQR_line_MHz": 0.375}, "Br": {"Vzz_1e21_V_per_m2": -13.9, "asymmetry": 0.94, "Vzz_axis": "at 89° to its shortest bond (to Np)", "isotope": "79Br", "quadrupole_coupling_size_MHz": 103, "highest_NQR_line_MHz": 58.8}}}, "structure": {"cell": {"a": 12.431, "b": 8.078, "c": 6.14, "beta": 101.51}, "sites": [["Cs", "4i", 0.3329, 0, 0.6772], ["Np", "2a", 0, 0, 0], ["O", "4i", 0.1125, 0, 0.2235], ["Br", "8j", 0.1014, 0.253, 0.7952]], "relaxed_in": "r²SCAN+U (U = 1 eV on Np)", "starting_structure": "a calculated one, made by putting other elements into a structure from the Materials Project or the Crystallography Open Database and relaxing it with the learned potential PET-OMat"}, "ground_state": {"method": "r²SCAN+U", "program": "dft", "energy_above_hull_meV_per_atom": 28, "magnetic_order": "ferromagnetic", "kind_of_order_is_decided_in_this_method": false}, "notes_on_the_results": {"notes": ["In 10²¹ V/m², Vzz comes out as +75.3 (asymmetry 0.09) at Np. That isn't given as a value, since the f shell may be partly filled, and this calculation can't be relied on for which of its orbitals are filled.", "By Löwdin's projections, Br's p orbital along the axis of Vzz holds 1.86 electrons, and the two across it 1.73 each on average. These counts move charge from anions to cations, so they compare only between sites with like neighbours, and to about 0.03 electron. In our tests an imbalance of under 0.2 electron followed the gradient poorly.", "Where the asymmetry is near 1, Vzz's sign and axis say little.", "The remaining notes are on the crystal's structure and ground state.", "One compound that might be among its lowest competing phases, Cs₇Np₃O₆Br₁₂ (structure by analogy, space group I-43d, with 56 atoms in its primitive cell), went uncalculated, so the energy above the hull may be too low.", "Another structure of this formula, one built by analogy with a form of Cs₂UO₂Br₄, in space group P2_1/c, lies 10 meV per atom below the crystal.", "The magnetic order is undecided, since the lowest states are too close to rank with confidence.", "The gap depends on the order: in r²SCAN+U and on the same k-points, another state, with opposed spins and no net moment, has a gap that is 0.07 eV wider.", "The electrons with a U may settle in several states, and this is the lowest that a search found in this cell."]}, "run_times": {"this_property": ["r²SCAN+U single point with electric field gradients (9 atoms, 192 k-points, spin-polarised): 30 s on 16 vCPUs (Intel Xeon).", "r²SCAN+U single point (9 atoms, 192 k-points, spin-polarised): 57 s on 16 vCPUs (Intel Xeon).", "Together these used 23 vCPU-minutes."]}}